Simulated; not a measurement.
{"property": "core-level binding energies and their shifts (XPS)", "surface": "AlN(10-10), with one NH₂ on each top Al and one H on each top N", "species": "InMe3 (trimethylindium), adsorbed whole. Its In is bonded to 1 N of the surface.", "structure_from": "r²SCAN+rVV10 in our DFT code relaxed it, after a search with a learned potential. It's the lowest structure found in which the adsorbate stays whole, and its reactions, which may lead lower, weren't searched for. In that functional it lies at -1.07 eV from the clean slab and the free adsorbate.", "series": ["Core levels after adsorption of the compounds MMe3 on AlN(10-10), with one NH₂ on each top Al and one H on each top N, changing the central atom M", "Core levels after adsorption of InMe3 on AlN(10-10), changing how the surface is ended"], "slab": "The slab was cut from the bulk crystal, with 4 bilayers and the same ending on its back. That and the lowest 2 bilayers are held. The best arrangements from annealing with the learned potential PET-MAD-S were at most 0.01 eV lower in DFT. Here its cell has 48 Al, 60 N, 45 H, In and 3 C in all, on 0.93 nm², which makes 1.08 of the added species per nm².", "definition": "A binding energy is the energy that takes one electron out of that atom's core shell, with the other electrons relaxed and the nuclei held, as in the main line of an X-ray photoelectron spectrum (XPS). It counts from the clean face's vacuum level, with the substrate's own lines held where they are on the clean face, as spectra are aligned in practice. A measured spectrum counts from the sample's Fermi level, and so lies several eV lower, so it's the distances between the lines here, the substrate's included, that compare with one. A shift is this line less the other, so that a positive one is a higher binding energy. Its initial-state part is the change in the depth of the shell's Kohn–Sham level without a hole, and its final-state part is the rest, which is negative where the hole is better screened. Satellites, multiplets and vibrations are left out.", "method": "Plane-wave PAW DFT in VASP 6.6.1, in r²SCAN, HSE06 and PBEsol, all on that one structure, with a cutoff of 450 eV, real-space projectors, Gaussian smearing of 0.05 eV, the Γ point, and the Coulomb kernel cut off across the vacuum. The PAW files are Al_GW, N_GW, H, In_d and C. Each energy is the difference of two self-consistent total energies, with and without the hole (ΔSCF). The hole is spherical and has no spin, and the rest of the core is frozen. The runs have no spin. The electron leaves the slab. Our own classical correction turns the thin slab, with a hole in every cell, into a thick solid with one hole. It treats the hole as a charge in a layered dielectric (after Komsa and Pasquarello, Phys. Rev. Lett. 110, 095505, 2013), whose permittivity is the slab's own answer to a field in r²SCAN. With a hole the bands' fillings are held, with few or no empty bands, so VASP's warnings of too few bands and of their order are expected. The energy is minimised until a step gains under 3 meV, or for at most 16 steps (twice, if those still gain over 30), in PBEsol from the ground state's orbitals, and then in each other functional from the last one's. That aims at the state which grows out of the ground state, though where the hole pulls an empty level down, electrons can drift into it. Charges are Bader's, from critic2, and count the hole's own. They're only a rough guide to a shift, since a hole makes its atom's basin swell, and the border between two atoms of one element moves easily. So a species' gain of Bader electrons overstates what the hole draws from the slab, most of all where its atom is bonded to the surface. A bond here is a distance within about 0.4 Å of the sum of two covalent radii.", "scale": "The calculation gives only differences, so each functional is made to match one measured line of each element, which no shift depends on: In 3d5/2 at 443.9 eV from the Fermi level in indium (as given by the X-Ray Data Booklet), with HSE06 made to match r²SCAN on InMe3 gas instead; C 1s at 290.84 eV in CH4 gas (as given by Wang and Chong, 2025); N 1s at 405.52 eV in NH3 gas (as given by Jana and Herbert, 2023); Al 2p3/2 at 72.7 eV from the Fermi level in aluminium (as given by Preobrajenski et al., 2021), with HSE06 made to match r²SCAN on AlCl3 gas instead. ", "known_errors": "Our lab check was on OH, water and small molecules on oxides, half of them on TiO₂. r²SCAN missed 14 measured shifts between two lines of one element in one sample by 0.30 eV on average, or 11% of their mean size (HSE06 by 0.31 eV and PBEsol by 0.29 eV), and by 1.1 at most, and had the right sign in 14 of the 14 of 0.2 eV or more. It missed 4 distances between lines of unlike elements by 0.34 eV on average, or 0.16% (HSE06 by 0.26 eV and PBEsol by 0.53 eV), and by 0.5 at most. That met our own marks. It had no case like this one, with such a species on this sort of substrate, so these values' errors may be larger. The scale of In and Al is set in a metallic crystal, and carries over to other materials less well. On such scales r²SCAN's binding energies of gases were off from measurements by -0.1 to +0.1 eV for Sn, -1.2 to -0.3 eV for Ti, -1.1 to -0.3 eV for Cr, +0.3 to +0.4 eV for Fe and +0.2 to +0.9 eV for Co (at most 0.3%), and no other element was tested. A distance between such a line and another element's has that error too, and shifts between like compounds should be surer. On the molecules by which we chose the PAW files, r²SCAN's shifts differed on average from those of all-electron PySCF, whose whole core relaxes, by 0.04 eV for In (2%; 3 molecules; 0.08 eV in the final-state part alone), 0.05 eV for C (1%; 10 molecules; 0.03 eV in the final-state part alone), 0.04 eV for N (1%; 8 molecules; 0.02 eV in the final-state part alone) and 0.15 eV for Al (6%; 6 molecules; 0.09 eV in the final-state part alone). In tests on a few insulators and semiconductors, a line moved by 0.03 eV on average and 0.16 at most with the holes twice as far apart, at the same coverage (21 holes, in PBEsol); by 0.03 eV on average and 0.10 at most with a thicker slab (9 holes, in PBEsol); by 0.01 eV on average and 0.08 at most with a finer k-mesh (15 holes, in PBEsol); by 0.03 eV on average and 0.13 at most with a cutoff of 600 eV and exact projectors (9 holes, in r²SCAN). Between our thin slabs of one compound, the distance of the substrate's own lines from each other varies by up to about 0.4 eV (0.7 in SrTiO₃). No shift of a surface species from a free molecule was checked against measurements, and such a one also has the error of the face's vacuum level. The lines are for this coverage, and include the field of the species in the other cells. In three PBEsol tests outside metals, a quarter of the coverage moved a line by 0.14 to 0.37 eV, or 14 to 27% of the species' change to the vacuum level. A line also depends on its structure: bonds 0.02 Å shorter moved one molecule's Hf 4f by 0.22 eV.", "substrate": {"about": "Its own lines are of a hole on one atom near the clean slab's middle, which is only 6 Å under its outermost atoms, moved by their initial-state shifts to the mean of that element's atoms there.", "binding_energy_eV": {"Al 2p3/2": {"r²SCAN": 77.44, "HSE06": 77.36, "PBEsol": 77.21}, "N 1s": {"r²SCAN": 400.87, "HSE06": 400.94, "PBEsol": 400.94}}, "electronic_permittivity_in_the_slab's_middle_in_r²SCAN": 4.1, "change_of_the_vacuum_level_from_the_clean_face's_in_r²SCAN_eV": 0.87}, "lines": [{"line": "In 3d5/2", "atom": "In1", "which_is": "In in InMe3, bonded to 3 C, and to N of the surface", "atoms_like_it_with_itself": 1, "bond_lengths_ang": {"C": [2.18, 2.2, 2.2], "surface N": [2.38]}, "height_over_the_clean_face's_outermost_heavy_atom_ang": 2.1, "binding_energy_eV": {"r²SCAN": 447.86, "HSE06": 447.86, "PBEsol": 447.82}, "shifts": [{"from": "free InMe3's In bonded to 3 C", "eV": {"r²SCAN": -2.63, "HSE06": -2.64, "PBEsol": -2.68}, "initial-state_part_in_r²SCAN_eV": -1.44, "final-state_part_in_r²SCAN_eV": -1.19}], "in_r²SCAN": {"bader_charge_without_and_with_the_hole_e": [1.25, 1.61], "species'_gain_of_bader_electrons_with_the_hole": 0.16, "correction_for_the_hole's_images_already_included_eV": 4.33}}, {"line": "C 1s", "atom": "C2", "which_is": "C in InMe3, bonded to 3 H and In", "atoms_like_it_with_itself": 3, "bond_lengths_ang": {"H": [1.09, 1.09, 1.09], "In": [2.2]}, "height_over_the_clean_face's_outermost_heavy_atom_ang": 1.9, "binding_energy_eV": {"r²SCAN": 287.49, "HSE06": 287.51, "PBEsol": 287.56}, "shifts": [{"from": "free InMe3's C bonded to 3 H and In", "eV": {"r²SCAN": -1.86, "HSE06": -1.87, "PBEsol": -1.92}, "initial-state_part_in_r²SCAN_eV": -0.75, "final-state_part_in_r²SCAN_eV": -1.11}], "in_r²SCAN": {"bader_charge_without_and_with_the_hole_e": [-0.35, -1.2], "species'_gain_of_bader_electrons_with_the_hole": 0.11, "range_of_the_like_atoms'_initial-state_shifts_from_this_one_eV": [-0.29, 0.0], "correction_for_the_hole's_images_already_included_eV": 4.29}}, {"line": "N 1s", "atom": "N3", "which_is": "surface N bonded to 2 H and Al, and to In of the species", "atoms_like_it_with_itself": 1, "bond_lengths_ang": {"H": [1.02, 1.02], "Al": [1.88], "species In": [2.38]}, "hydrogen_bonds": ["accepted from N, 2.40 Å from the H", "donated to N, 2.33 Å from the H", "donated to N, 2.33 Å from the H"], "height_over_the_clean_face's_outermost_heavy_atom_ang": 0.1, "binding_energy_eV": {"r²SCAN": 402.34, "HSE06": 402.37, "PBEsol": 402.29}, "shifts": [{"from": "the substrate's own line", "eV": {"r²SCAN": 1.47, "HSE06": 1.43, "PBEsol": 1.35}, "initial-state_part_in_r²SCAN_eV": 0.71, "final-state_part_in_r²SCAN_eV": 0.76}], "in_r²SCAN": {"bader_charge_without_and_with_the_hole_e": [-1.58, -1.41], "correction_for_the_hole's_images_already_included_eV": 4.02}}], "agreement_of_the_functionals": {"shifts_whose_sign_they_agree_on": 3, "shifts_whose_sign_they_disagree_on": 0, "their_mean_span": "0.08 eV, or 4% of the shifts' mean size"}, "clean_face's_top_atoms'_binding_energies_in_r²SCAN_eV": ["N bonded to 2 H and Al, 0.0 Å deep: 401.86", "N bonded to H and 3 Al, 1.8 Å deep: 401.85", "N bonded to 4 Al, 2.7 Å deep: 400.91"], "structure": {"about": "In Å, with z along the outward normal. The atoms with lines are numbered, and the rest of the species and the slab's nearest atoms follow.", "cell_ang": [[10.556, 0.0, 0.0], [-4.685, 8.773, 0.0], [0.0, 0.0, 28.0]], "atoms": ["In1 0.00 0.00 0.00", "C2 -2.17 0.24 -0.24", "N3 0.57 -1.09 -2.04", "C 1.00 1.94 -0.25", "H 2.04 1.98 0.10", "H 0.43 2.70 0.29", "H 0.96 2.18 -1.31", "H -2.48 1.14 0.29", "H -2.78 -0.60 0.10", "H -2.34 0.41 -1.31", "C 0.85 -1.57 1.24", "H 1.92 -1.68 1.03", "H 0.75 -1.34 2.30", "H 0.36 -2.52 1.05", "H 0.12 -1.97 -1.83", "H 1.57 -1.20 -1.83", "Al 0.30 -0.57 -3.83", "H 1.03 4.15 -1.50", "H 6.53 1.44 -1.50", "H 2.02 2.85 -2.95", "H -3.50 -0.10 -2.95", "H -1.87 -1.94 -1.40", "H 2.65 0.46 -1.39", "H 1.61 -3.03 -2.98", "H -0.81 1.50 -2.99", "H -1.06 3.73 -1.56", "H -2.52 2.95 -1.56", "N 2.15 2.56 -3.92", "N -3.33 -0.37 -3.92", "N 0.88 4.99 -2.02", "N 5.91 2.04 -2.02", "N -1.73 3.23 -2.12", "N 3.34 0.28 -2.11", "N -2.10 -2.62 -2.11", "N -0.59 1.09 -3.91", "N -0.80 -1.80 -4.75", "N 1.93 -0.35 -4.75", "H 4.21 0.66 -1.75"]}, "run_times": ["the ground state of a slab in VASP, in PBEsol and then r²SCAN and then HSE06, with its answer to a field (157 atoms): 1,319 s on 16 vCPUs (AMD EPYC).", "a core hole of a slab in VASP, in PBEsol and then r²SCAN and then HSE06, 3 runs (157 atoms): 493 to 817 s each on 16 vCPUs (AMD EPYC, Intel Xeon)."]}